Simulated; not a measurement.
{"formula": "LiGaCl3", "space_group": "Pnma", "property": "infrared spectrum", "method": {"name": "r²SCAN, from the harmonic vibrations at Γ and the Born charges", "program": "dft", "known_error": "In our tests of r²SCAN on 200 measured infrared and Raman lines of 41 crystals, half of the frequencies were within 1.6% and nine in ten within 7%, soft ones worst, but no intensity was compared with a measurement."}, "notes": ["By symmetry, the optical modes are 17Ag + 13B1g + 17B2g + 13B3g, seen in Raman spectra alone; 16B1u + 12B2u + 16B3u, seen in infrared spectra alone; and 13Au, seen in neither.", "Only a few kinds of bond are examined in naming a mode's motion, so it may also stretch others.", "The lines are at their harmonic, transverse frequencies. Stability away from Γ wasn't calculated. Intensities are areas, averaged over directions and for a mole of the formula as it's written. A relative one has the largest as 100, and is null where symmetry forbids the line. Brackets give the direction of the field that is absorbed. Only the main shares of the kinetic energy are given.", "The remaining notes are on the crystal's structure and ground state.", "The gap of a halide in r²SCAN is typically 25 to 35% too narrow, by our tests."], "structure": {"cell": {"a": 15.115, "b": 9.711, "c": 6.147}, "sites": [["Li", "8d", 0.1309, 0.0109, 0.1154], ["Ga", "4c", 0.0062, 0.25, 0.5484], ["Ga", "4c", 0.358, 0.25, 0.0857], ["Cl", "4c", 0.1122, 0.25, 0.2922], ["Cl", "4c", 0.3437, 0.25, 0.448], ["Cl", "8d", 0.0324, 0.0666, 0.7649], ["Cl", "8d", 0.2205, 0.5719, 0.4524]], "relaxed_in": "r²SCAN", "starting_structure": "a measured one from the Crystallography Open Database"}, "values": {"infrared_active_lines": 44, "strongest_line_cm-1": 198, "its_intensity_km_per_mol": 304, "total_intensity_km_per_mol": 1298, "highest_polar_longitudinal_frequency_cm-1": 367, "lines": [{"frequency_cm-1": 38, "symmetry": "B3u (∥ a)", "relative_intensity": 0, "raman_active": false, "kinetic_energy": "Cl 56%, Ga 41%", "motion": "shifts GaCl₃ groups"}, {"frequency_cm-1": 39, "symmetry": "Au", "relative_intensity": null, "raman_active": false, "kinetic_energy": "Cl 64%, Ga 29%", "motion": "shifts GaCl₃ groups"}, {"frequency_cm-1": 44, "symmetry": "B3g", "relative_intensity": null, "raman_active": true, "kinetic_energy": "Cl 51%, Ga 46%", "motion": "shifts GaCl₃ groups"}, {"frequency_cm-1": 45, "symmetry": "Ag", "relative_intensity": null, "raman_active": true, "kinetic_energy": "Cl 59%, Ga 37%", "motion": "shifts GaCl₃ groups"}, {"frequency_cm-1": 56, "symmetry": "Ag", "relative_intensity": null, "raman_active": true, "kinetic_energy": "Ga 51%, Cl 49%", "motion": "shifts GaCl₃ groups"}, {"frequency_cm-1": 59, "symmetry": "B2u (∥ b)", "relative_intensity": 0, "raman_active": false, "kinetic_energy": "Cl 80%", "motion": "shifts GaCl₃ groups"}, {"frequency_cm-1": 59, "symmetry": "B1u (∥ c)", "relative_intensity": 0, "raman_active": false, "kinetic_energy": "Ga 53%, Cl 47%", "motion": "shifts GaCl₃ groups"}, {"frequency_cm-1": 61, "symmetry": "B3g", "relative_intensity": null, "raman_active": true, "kinetic_energy": "Cl 75%, Ga 19%"}, {"frequency_cm-1": 61, "symmetry": "B1g", "relative_intensity": null, "raman_active": true, "kinetic_energy": "Cl 92%", "motion": "turns GaCl₃ groups"}, {"frequency_cm-1": 62, "symmetry": "B2g", "relative_intensity": null, "raman_active": true, "kinetic_energy": "Cl 56%, Ga 43%", "motion": "shifts GaCl₃ groups"}, {"frequency_cm-1": 64, "symmetry": "Au", "relative_intensity": null, "raman_active": false, "kinetic_energy": "Cl 69%, Ga 25%", "motion": "turns GaCl₃ groups"}, {"frequency_cm-1": 67, "symmetry": "Au", "relative_intensity": null, "raman_active": false, "kinetic_energy": "Cl 86%"}, {"frequency_cm-1": 69, "symmetry": "B2g", "relative_intensity": null, "raman_active": true, "kinetic_energy": "Ga 60%, Cl 38%", "motion": "shifts GaCl₃ groups"}, {"frequency_cm-1": 72, "symmetry": "B1g", "relative_intensity": null, "raman_active": true, "kinetic_energy": "Cl 52%, Ga 45%", "motion": "shifts GaCl₃ groups"}, {"frequency_cm-1": 73, "symmetry": "B1u (∥ c)", "relative_intensity": 1, "raman_active": false, "kinetic_energy": "Cl 83%, Ga 16%"}, {"frequency_cm-1": 75, "symmetry": "B2u (∥ b)", "relative_intensity": 0, "raman_active": false, "kinetic_energy": "Cl 80%", "motion": "turns GaCl₃ groups"}, {"frequency_cm-1": 77, "symmetry": "Ag", "relative_intensity": null, "raman_active": true, "kinetic_energy": "Cl 61%, Ga 36%", "motion": "shifts GaCl₃ groups"}, {"frequency_cm-1": 81, "symmetry": "B2g", "relative_intensity": null, "raman_active": true, "kinetic_energy": "Cl 76%, Ga 22%", "motion": "shifts GaCl₃ groups"}, {"frequency_cm-1": 81, "symmetry": "B1g", "relative_intensity": null, "raman_active": true, "kinetic_energy": "Cl 71%, Ga 25%"}, {"frequency_cm-1": 83, "symmetry": "B1u (∥ c)", "relative_intensity": 3, "raman_active": false, "kinetic_energy": "Cl 75%, Ga 25%"}, {"frequency_cm-1": 85, "symmetry": "B3u (∥ a)", "relative_intensity": 0, "raman_active": false, "kinetic_energy": "Cl 71%, Ga 28%"}, {"frequency_cm-1": 88, "symmetry": "B3g", "relative_intensity": null, "raman_active": true, "kinetic_energy": "Cl 79%, Ga 18%"}, {"frequency_cm-1": 90, "symmetry": "Au", "relative_intensity": null, "raman_active": false, "kinetic_energy": "Cl 95%", "motion": "turns GaCl₃ groups"}, {"frequency_cm-1": 92, "symmetry": "B2u (∥ b)", "relative_intensity": 4, "raman_active": false, "kinetic_energy": "Cl 94%", "motion": "turns GaCl₃ groups"}, {"frequency_cm-1": 94, "symmetry": "Ag", "relative_intensity": null, "raman_active": true, "kinetic_energy": "Cl 95%", "motion": "turns GaCl₃ groups"}, {"frequency_cm-1": 95, "symmetry": "B2g", "relative_intensity": null, "raman_active": true, "kinetic_energy": "Cl 57%, Ga 38%", "motion": "shifts GaCl₃ groups"}, {"frequency_cm-1": 98, "symmetry": "B1g", "relative_intensity": null, "raman_active": true, "kinetic_energy": "Cl 59%, Li 36%"}, {"frequency_cm-1": 99, "symmetry": "B3g", "relative_intensity": null, "raman_active": true, "kinetic_energy": "Cl 68%, Li 30%", "motion": "turns GaCl₃ groups"}, {"frequency_cm-1": 100, "symmetry": "B3u (∥ a)", "relative_intensity": 5, "raman_active": false, "kinetic_energy": "Cl 90%", "motion": "turns GaCl₃ groups"}, {"frequency_cm-1": 102, "symmetry": "B2u (∥ b)", "relative_intensity": 3, "raman_active": false, "kinetic_energy": "Cl 54%, Ga 28%, Li 18%"}, {"frequency_cm-1": 104, "symmetry": "Au", "relative_intensity": null, "raman_active": false, "kinetic_energy": "Cl 88%", "motion": "turns GaCl₃ groups"}, {"frequency_cm-1": 106, "symmetry": "Ag", "relative_intensity": null, "raman_active": true, "kinetic_energy": "Cl 66%, Ga 30%"}, {"frequency_cm-1": 110, "symmetry": "B3g", "relative_intensity": null, "raman_active": true, "kinetic_energy": "Cl 81%", "motion": "turns GaCl₃ groups"}, {"frequency_cm-1": 110, "symmetry": "B1g", "relative_intensity": null, "raman_active": true, "kinetic_energy": "Cl 78%", "motion": "turns GaCl₃ groups"}, {"frequency_cm-1": 113, "symmetry": "B3u (∥ a)", "relative_intensity": 0, "raman_active": false, "kinetic_energy": "Cl 71%, Ga 28%", "motion": "turns GaCl₃ groups"}, {"frequency_cm-1": 115, "symmetry": "Au", "relative_intensity": null, "raman_active": false, "kinetic_energy": "Ga 47%, Cl 41%"}, {"frequency_cm-1": 116, "symmetry": "B1g", "relative_intensity": null, "raman_active": true, "kinetic_energy": "Cl 73%, Ga 20%", "motion": "turns GaCl₃ groups"}, {"frequency_cm-1": 117, "symmetry": "B2g", "relative_intensity": null, "raman_active": true, "kinetic_energy": "Cl 92%"}, {"frequency_cm-1": 117, "symmetry": "B1u (∥ c)", "relative_intensity": 0, "raman_active": false, "kinetic_energy": "Cl 68%, Ga 23%"}, {"frequency_cm-1": 119, "symmetry": "B2u (∥ b)", "relative_intensity": 0, "raman_active": false, "kinetic_energy": "Cl 72%", "motion": "turns GaCl₃ groups"}, {"frequency_cm-1": 121, "symmetry": "B2g", "relative_intensity": null, "raman_active": true, "kinetic_energy": "Cl 73%, Ga 17%"}, {"frequency_cm-1": 124, "symmetry": "B1u (∥ c)", "relative_intensity": 6, "raman_active": false, "kinetic_energy": "Cl 83%"}, {"frequency_cm-1": 124, "symmetry": "Ag", "relative_intensity": null, "raman_active": true, "kinetic_energy": "Cl 82%", "motion": "bends GaCl₃ groups"}, {"frequency_cm-1": 125, "symmetry": "B1u (∥ c)", "relative_intensity": 3, "raman_active": false, "kinetic_energy": "Cl 93%", "motion": "bends GaCl₃ groups"}, {"frequency_cm-1": 127, "symmetry": "B3u (∥ a)", "relative_intensity": 0, "raman_active": false, "kinetic_energy": "Cl 54%, Ga 32%", "motion": "bends GaCl₃ groups"}, {"frequency_cm-1": 127, "symmetry": "Au", "relative_intensity": null, "raman_active": false, "kinetic_energy": "Cl 47%, Li 47%"}, {"frequency_cm-1": 129, "symmetry": "B3g", "relative_intensity": null, "raman_active": true, "kinetic_energy": "Cl 79%, Li 15%"}, {"frequency_cm-1": 130, "symmetry": "B2g", "relative_intensity": null, "raman_active": true, "kinetic_energy": "Cl 59%, Li 25%, Ga 16%"}, {"frequency_cm-1": 134, "symmetry": "B3u (∥ a)", "relative_intensity": 6, "raman_active": false, "kinetic_energy": "Cl 63%, Li 23%", "motion": "bends GaCl₃ groups"}, {"frequency_cm-1": 134, "symmetry": "B2u (∥ b)", "relative_intensity": 34, "raman_active": false, "kinetic_energy": "Cl 46%, Li 42%"}, {"frequency_cm-1": 134, "symmetry": "Ag", "relative_intensity": null, "raman_active": true, "kinetic_energy": "Cl 65%, Ga 18%, Li 17%", "motion": "bends GaCl₃ groups"}, {"frequency_cm-1": 135, "symmetry": "B1g", "relative_intensity": null, "raman_active": true, "kinetic_energy": "Cl 91%", "motion": "bends GaCl₃ groups"}, {"frequency_cm-1": 137, "symmetry": "Au", "relative_intensity": null, "raman_active": false, "kinetic_energy": "Cl 90%", "motion": "bends GaCl₃ groups"}, {"frequency_cm-1": 138, "symmetry": "B3u (∥ a)", "relative_intensity": 8, "raman_active": false, "kinetic_energy": "Cl 80%"}, {"frequency_cm-1": 139, "symmetry": "B1g", "relative_intensity": null, "raman_active": true, "kinetic_energy": "Cl 57%, Li 25%, Ga 18%"}, {"frequency_cm-1": 143, "symmetry": "B3g", "relative_intensity": null, "raman_active": true, "kinetic_energy": "Cl 52%, Ga 28%, Li 20%"}, {"frequency_cm-1": 143, "symmetry": "B1u (∥ c)", "relative_intensity": 3, "raman_active": false, "kinetic_energy": "Cl 75%, Ga 24%", "motion": "bends GaCl₃ groups"}, {"frequency_cm-1": 144, "symmetry": "Ag", "relative_intensity": null, "raman_active": true, "kinetic_energy": "Cl 55%, Ga 26%, Li 19%"}, {"frequency_cm-1": 145, "symmetry": "B2g", "relative_intensity": null, "raman_active": true, "kinetic_energy": "Cl 86%", "motion": "bends GaCl₃ groups"}, {"frequency_cm-1": 147, "symmetry": "B3u (∥ a)", "relative_intensity": 1, "raman_active": false, "kinetic_energy": "Cl 83%", "motion": "bends GaCl₃ groups"}, {"frequency_cm-1": 148, "symmetry": "B3g", "relative_intensity": null, "raman_active": true, "kinetic_energy": "Cl 76%, Li 17%"}, {"frequency_cm-1": 148, "symmetry": "B2u (∥ b)", "relative_intensity": 2, "raman_active": false, "kinetic_energy": "Cl 63%, Li 19%, Ga 18%", "motion": "bends GaCl₃ groups"}, {"frequency_cm-1": 151, "symmetry": "B2g", "relative_intensity": null, "raman_active": true, "kinetic_energy": "Cl 95%", "motion": "bends GaCl₃ groups"}, {"frequency_cm-1": 151, "symmetry": "Ag", "relative_intensity": null, "raman_active": true, "kinetic_energy": "Cl 96%", "motion": "bends GaCl₃ groups"}, {"frequency_cm-1": 152, "symmetry": "B1u (∥ c)", "relative_intensity": 1, "raman_active": false, "kinetic_energy": "Cl 69%, Ga 18%", "motion": "bends GaCl₃ groups"}, {"frequency_cm-1": 168, "symmetry": "B3g", "relative_intensity": null, "raman_active": true, "kinetic_energy": "Cl 53%, Li 44%"}, {"frequency_cm-1": 168, "symmetry": "B1g", "relative_intensity": null, "raman_active": true, "kinetic_energy": "Li 68%, Cl 31%"}, {"frequency_cm-1": 172, "symmetry": "B2u (∥ b)", "relative_intensity": 24, "raman_active": false, "kinetic_energy": "Cl 57%, Li 42%"}, {"frequency_cm-1": 177, "symmetry": "B1g", "relative_intensity": null, "raman_active": true, "kinetic_energy": "Li 55%, Cl 45%"}, {"frequency_cm-1": 177, "symmetry": "Au", "relative_intensity": null, "raman_active": false, "kinetic_energy": "Cl 54%, Li 44%"}, {"frequency_cm-1": 178, "symmetry": "B2u (∥ b)", "relative_intensity": 0, "raman_active": false, "kinetic_energy": "Li 52%, Cl 46%"}, {"frequency_cm-1": 181, "symmetry": "Au", "relative_intensity": null, "raman_active": false, "kinetic_energy": "Li 74%, Cl 25%"}, {"frequency_cm-1": 183, "symmetry": "Ag", "relative_intensity": null, "raman_active": true, "kinetic_energy": "Li 66%, Cl 31%"}, {"frequency_cm-1": 183, "symmetry": "B3u (∥ a)", "relative_intensity": 42, "raman_active": false, "kinetic_energy": "Li 55%, Cl 37%"}, {"frequency_cm-1": 184, "symmetry": "B3g", "relative_intensity": null, "raman_active": true, "kinetic_energy": "Li 66%, Cl 28%"}, {"frequency_cm-1": 193, "symmetry": "B2g", "relative_intensity": null, "raman_active": true, "kinetic_energy": "Li 76%, Cl 21%"}, {"frequency_cm-1": 198, "symmetry": "Ag", "relative_intensity": null, "raman_active": true, "kinetic_energy": "Li 74%, Cl 22%"}, {"frequency_cm-1": 198, "symmetry": "B1u (∥ c)", "relative_intensity": 100, "raman_active": false, "kinetic_energy": "Li 74%, Cl 23%"}, {"frequency_cm-1": 203, "symmetry": "B3u (∥ a)", "relative_intensity": 20, "raman_active": false, "kinetic_energy": "Li 68%, Cl 24%"}, {"frequency_cm-1": 210, "symmetry": "B1u (∥ c)", "relative_intensity": 4, "raman_active": false, "kinetic_energy": "Li 87%"}, {"frequency_cm-1": 211, "symmetry": "B2g", "relative_intensity": null, "raman_active": true, "kinetic_energy": "Li 73%, Cl 24%"}, {"frequency_cm-1": 211, "symmetry": "Au", "relative_intensity": null, "raman_active": false, "kinetic_energy": "Li 82%, Cl 17%"}, {"frequency_cm-1": 225, "symmetry": "B2u (∥ b)", "relative_intensity": 39, "raman_active": false, "kinetic_energy": "Li 79%, Cl 19%"}, {"frequency_cm-1": 225, "symmetry": "B1g", "relative_intensity": null, "raman_active": true, "kinetic_energy": "Li 69%, Cl 30%"}, {"frequency_cm-1": 226, "symmetry": "B1u (∥ c)", "relative_intensity": 0, "raman_active": false, "kinetic_energy": "Li 50%, Cl 41%"}, {"frequency_cm-1": 228, "symmetry": "B3g", "relative_intensity": null, "raman_active": true, "kinetic_energy": "Li 70%, Cl 30%"}, {"frequency_cm-1": 234, "symmetry": "B3u (∥ a)", "relative_intensity": 11, "raman_active": false, "kinetic_energy": "Cl 55%, Ga 34%"}, {"frequency_cm-1": 237, "symmetry": "Ag", "relative_intensity": null, "raman_active": true, "kinetic_energy": "Li 43%, Cl 36%, Ga 21%"}, {"frequency_cm-1": 238, "symmetry": "Ag", "relative_intensity": null, "raman_active": true, "kinetic_energy": "Cl 38%, Li 38%, Ga 24%"}, {"frequency_cm-1": 240, "symmetry": "B2g", "relative_intensity": null, "raman_active": true, "kinetic_energy": "Cl 56%, Ga 43%", "motion": "bends GaCl₃ groups"}, {"frequency_cm-1": 241, "symmetry": "B1u (∥ c)", "relative_intensity": 0, "raman_active": false, "kinetic_energy": "Cl 43%, Ga 34%, Li 23%"}, {"frequency_cm-1": 264, "symmetry": "B3u (∥ a)", "relative_intensity": 11, "raman_active": false, "kinetic_energy": "Li 89%"}, {"frequency_cm-1": 266, "symmetry": "B2g", "relative_intensity": null, "raman_active": true, "kinetic_energy": "Li 59%, Cl 37%"}, {"frequency_cm-1": 285, "symmetry": "B3u (∥ a)", "relative_intensity": 26, "raman_active": false, "kinetic_energy": "Cl 85%", "motion": "stretches Ga–Cl symmetrically"}, {"frequency_cm-1": 290, "symmetry": "B2u (∥ b)", "relative_intensity": 5, "raman_active": false, "kinetic_energy": "Cl 67%, Ga 31%", "motion": "stretches Ga–Cl antisymmetrically"}, {"frequency_cm-1": 293, "symmetry": "Au", "relative_intensity": null, "raman_active": false, "kinetic_energy": "Cl 63%, Ga 33%", "motion": "stretches Ga–Cl antisymmetrically"}, {"frequency_cm-1": 305, "symmetry": "Ag", "relative_intensity": null, "raman_active": true, "kinetic_energy": "Cl 73%, Ga 15%", "motion": "stretches Ga–Cl symmetrically"}, {"frequency_cm-1": 307, "symmetry": "B3g", "relative_intensity": null, "raman_active": true, "kinetic_energy": "Cl 68%, Ga 29%", "motion": "stretches Ga–Cl antisymmetrically"}, {"frequency_cm-1": 310, "symmetry": "B1u (∥ c)", "relative_intensity": 3, "raman_active": false, "kinetic_energy": "Cl 61%, Ga 30%", "motion": "stretches Ga–Cl antisymmetrically"}, {"frequency_cm-1": 311, "symmetry": "B2u (∥ b)", "relative_intensity": 30, "raman_active": false, "kinetic_energy": "Cl 63%, Ga 31%", "motion": "stretches Ga–Cl antisymmetrically"}, {"frequency_cm-1": 312, "symmetry": "B2g", "relative_intensity": null, "raman_active": true, "kinetic_energy": "Cl 61%, Li 21%, Ga 18%", "motion": "stretches Ga–Cl symmetrically"}, {"frequency_cm-1": 313, "symmetry": "B3u (∥ a)", "relative_intensity": 2, "raman_active": false, "kinetic_energy": "Cl 68%, Ga 32%", "motion": "stretches Ga–Cl antisymmetrically"}, {"frequency_cm-1": 318, "symmetry": "B1u (∥ c)", "relative_intensity": 14, "raman_active": false, "kinetic_energy": "Cl 66%, Ga 25%", "motion": "stretches Ga–Cl"}, {"frequency_cm-1": 318, "symmetry": "Ag", "relative_intensity": null, "raman_active": true, "kinetic_energy": "Cl 66%, Ga 33%", "motion": "stretches Ga–Cl antisymmetrically"}, {"frequency_cm-1": 319, "symmetry": "B2g", "relative_intensity": null, "raman_active": true, "kinetic_energy": "Cl 63%, Ga 34%", "motion": "stretches Ga–Cl antisymmetrically"}, {"frequency_cm-1": 326, "symmetry": "B1g", "relative_intensity": null, "raman_active": true, "kinetic_energy": "Cl 58%, Ga 28%", "motion": "stretches Ga–Cl antisymmetrically"}, {"frequency_cm-1": 329, "symmetry": "Ag", "relative_intensity": null, "raman_active": true, "kinetic_energy": "Cl 59%, Ga 32%", "motion": "stretches Ga–Cl antisymmetrically"}, {"frequency_cm-1": 332, "symmetry": "Au", "relative_intensity": null, "raman_active": false, "kinetic_energy": "Cl 62%, Ga 31%", "motion": "stretches Ga–Cl antisymmetrically"}, {"frequency_cm-1": 338, "symmetry": "B3g", "relative_intensity": null, "raman_active": true, "kinetic_energy": "Cl 59%, Ga 32%", "motion": "stretches Ga–Cl antisymmetrically"}, {"frequency_cm-1": 338, "symmetry": "B2g", "relative_intensity": null, "raman_active": true, "kinetic_energy": "Cl 57%, Ga 33%", "motion": "stretches Ga–Cl antisymmetrically"}, {"frequency_cm-1": 340, "symmetry": "B3u (∥ a)", "relative_intensity": 4, "raman_active": false, "kinetic_energy": "Cl 55%, Ga 33%", "motion": "stretches Ga–Cl antisymmetrically"}, {"frequency_cm-1": 341, "symmetry": "B1g", "relative_intensity": null, "raman_active": true, "kinetic_energy": "Cl 64%, Ga 35%", "motion": "stretches Ga–Cl antisymmetrically"}, {"frequency_cm-1": 343, "symmetry": "B1u (∥ c)", "relative_intensity": 9, "raman_active": false, "kinetic_energy": "Cl 60%, Ga 30%", "motion": "stretches Ga–Cl"}, {"frequency_cm-1": 366, "symmetry": "B3u (∥ a)", "relative_intensity": 0, "raman_active": false, "kinetic_energy": "Ga 53%, Cl 47%", "motion": "stretches Ga–Cl symmetrically"}, {"frequency_cm-1": 367, "symmetry": "B1u (∥ c)", "relative_intensity": 0, "raman_active": false, "kinetic_energy": "Ga 52%, Cl 47%", "motion": "stretches Ga–Cl symmetrically"}, {"frequency_cm-1": 367, "symmetry": "Ag", "relative_intensity": null, "raman_active": true, "kinetic_energy": "Ga 52%, Cl 47%", "motion": "stretches Ga–Cl symmetrically"}, {"frequency_cm-1": 370, "symmetry": "B2g", "relative_intensity": null, "raman_active": true, "kinetic_energy": "Ga 48%, Cl 47%", "motion": "stretches Ga–Cl symmetrically"}]}, "ground_state": {"method": "r²SCAN", "program": "dft", "energy_above_hull_meV_per_atom": 0, "magnetic_order": "none"}, "notes_on_the_results": {"notes": ["The Born charges, as means over directions and each element's atoms, are 1.27 for Li, 2.16 for Ga and −1.14 for Cl. A line's dipole needn't follow from the mean Born charges, since their principal values run from −2.04 to −0.51 for Cl."]}, "run_times": {"this_property": ["r²SCAN DFPT Γ-point phonons, permittivity and Born charges with their ground state (40 atoms, 12 k-points, further k-points of its own for the field's response): 3.5 min on 16 vCPUs (Intel Xeon)."]}}